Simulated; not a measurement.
{"material": "amorphous Ge₀.₉Al₀.₁O₁.₉₅ on GaN", "family": "amorphous insulators on GaN and silicon carbide", "design": {"channel": "GaN", "host": "Ge", "guest": "Al", "share": 0.1, "nitrogen": 0}, "what": "one periodic stack of amorphous Ge₀.₉Al₀.₁O₁.₉₅ and GaN(0001), with two interfaces", "formula": "Al4Ga120Ge36H18N120O87", "method": "Quenched from the melt with the learned potential PET-MAD, and partly relaxed in r²SCAN with the channel's inner planes held. The barriers use this stack's line-up, HSE06 edges for the channel, and dielectric-dependent PBE0 edges for the vibrating glass. The channel is two mirrored halves, whose backs are capped with hydrogen and face each other across a gap.", "check_against_measurements": {"summary": "Barriers for holes were compared with 18 photoemission values from three groups, mostly of simple oxides on GaN. A change of insulator within one group's values was 0.63 eV off, against 1.03 eV for predicting no change, but among the metal oxides alone it was hardly better than predicting no change. Barriers for electrons failed the same check (1.6 eV off, no better than no change), and oxynitrides, the interface's own dipole and the other properties are unchecked.", "properties": {"barrier for holes": {"bar": "missed, with an error in a change of 0.63 eV, where 0.5 was allowed and predicting no change gives 1.03", "least_change_taken_as_resolved": "0.65 eV"}}, "failed": {"barrier for electrons": "an error in a change of 1.63 eV, against a bar of 0.50 and 1.60 for predicting no change"}}, "known_limit": "Against 12 measured cases on GaN and SiC, ten of this method's conduction edges were within about 0.8 eV, as often high as low. MgO's was about 3 eV too low, and that of an oxide of Al and Ti 1.5 eV too high. So a change in the barrier for electrons between insulators was no better than predicting none.", "caveats": ["By our own rule, a cell is partly crystallised if its cations' strongest Bragg peak is over half a perfect crystal's. Glassy ones have 0.15 to 0.4 of it, and some lie between.", "The hybrid's gaps of these glasses can miss those of real films by about 2 eV either way. Silica's is 9.9 eV against a measured 8.9 (Afanas'ev and Stesmans, 2000), and MgO's barriers on GaN are 2.3 eV for holes and 0.1 for electrons, against a measured 1.2 and 2.8 (Supardan and colleagues, 2019)."], "quench_ps": 13.8, "partly_crystallised": false, "strongest_bragg_peak_of_the_cations": 0.203, "barriers_ev": {"electrons": 0.801, "holes": 2.8}, "r2scan_gap_at_one_k_point_ev": 1.864, "largest_force_left_ev_angstrom": 0.033, "structure_from_learned_potential": {"lattice_angstrom": [[9.567, 5.524, 0.0], [-9.567, 5.524, 0.0], [0.0, 0.0, 48.571]], "sites_fractional": [["Ga", 0.0009, 0.4928, 0.5783], ["Ga", 0.1639, 0.8319, 0.5771], ["Ga", 0.9993, 0.9966, 0.5737], ["Ga", 0.1654, 0.331, 0.5767], ["Ga", 0.3349, 0.6664, 0.5772], ["Ga", 0.3306, 0.1655, 0.5773], ["Ga", 0.4958, 0.4975, 0.5796], ["Ga", 0.6686, 0.8346, 0.5768], ["Ga", 0.4953, 0.9973, 0.5764], ["Ga", 0.6696, 0.3336, 0.5792], ["Ga", 0.8266, 0.6598, 0.5784], ["Ga", 0.8311, 0.1615, 0.5764], ["N", 0.1661, 0.6645, 0.5652], ["N", 0.3308, 0.0004, 0.5638], ["N", 0.1676, 0.1663, 0.5634], ["N", 0.3309, 0.4978, 0.5645], ["N", 0.5012, 0.8345, 0.5638], ["N", 0.5004, 0.3319, 0.5657], ["N", 0.6602, 0.6631, 0.5648], ["N", 0.8334, 0.9987, 0.5626], ["N", 0.6644, 0.1644, 0.5653], ["N", 0.8362, 0.498, 0.5648], ["N", 0.9938, 0.8256, 0.564], ["N", 0.998, 0.3269, 0.5634], ["Ga", 0.1665, 0.6659, 0.5247], ["Ga", 0.3329, 0.0002, 0.524], ["Ga", 0.1675, 0.1674, 0.5236], ["Ga", 0.3335, 0.4998, 0.5245], ["Ga", 0.5003, 0.8335, 0.524], ["Ga", 0.5005, 0.3336, 0.5251], ["Ga", 0.6655, 0.6658, 0.5247], ["Ga", 0.8328, 0.0, 0.5233], ["Ga", 0.6665, 0.1669, 0.5246], ["Ga", 0.8341, 0.4998, 0.5248], ["Ga", 0.9988, 0.8311, 0.524], ["Ga", 0.9999, 0.3327, 0.5239], ["N", 0.0, 0.5, 0.511], ["N", 0.1667, 0.8333, 0.511], ["N", 0.0, 0.0, 0.511], ["N", 0.1667, 0.3333, 0.511], ["N", 0.3333, 0.6667, 0.511], ["N", 0.3333, 0.1667, 0.511], ["N", 0.5, 0.5, 0.511], ["N", 0.6667, 0.8333, 0.511], ["N", 0.5, 0.0, 0.511], ["N", 0.6667, 0.3333, 0.511], ["N", 0.8333, 0.6667, 0.511], ["N", 0.8333, 0.1667, 0.511], ["Ga", 0.0, 0.5, 0.4707], ["Ga", 0.1667, 0.8333, 0.4707], ["Ga", 0.0, 0.0, 0.4707], ["Ga", 0.1667, 0.3333, 0.4707], ["Ga", 0.3333, 0.6667, 0.4707], ["Ga", 0.3333, 0.1667, 0.4707], ["Ga", 0.5, 0.5, 0.4707], ["Ga", 0.6667, 0.8333, 0.4707], ["Ga", 0.5, 0.0, 0.4707], ["Ga", 0.6667, 0.3333, 0.4707], ["Ga", 0.8333, 0.6667, 0.4707], ["Ga", 0.8333, 0.1667, 0.4707], ["N", 0.1667, 0.6667, 0.4575], ["N", 0.3333, 1.0, 0.4575], ["N", 0.1667, 0.1667, 0.4575], ["N", 0.3333, 0.5, 0.4575], ["N", 0.5, 0.8333, 0.4575], ["N", 0.5, 0.3333, 0.4575], ["N", 0.6667, 0.6667, 0.4575], ["N", 0.8333, 1.0, 0.4575], ["N", 0.6667, 0.1667, 0.4575], ["N", 0.8333, 0.5, 0.4575], ["N", 0.0, 0.8333, 0.4575], ["N", 1.0, 0.3333, 0.4575], ["Ga", 0.1667, 0.6667, 0.4172], ["Ga", 0.3333, 1.0, 0.4172], ["Ga", 0.1667, 0.1667, 0.4172], ["Ga", 0.3333, 0.5, 0.4172], ["Ga", 0.5, 0.8333, 0.4172], ["Ga", 0.5, 0.3333, 0.4172], ["Ga", 0.6667, 0.6667, 0.4172], ["Ga", 0.8333, 1.0, 0.4172], ["Ga", 0.6667, 0.1667, 0.4172], ["Ga", 0.8333, 0.5, 0.4172], ["Ga", 0.0, 0.8333, 0.4172], ["Ga", 1.0, 0.3333, 0.4172], ["N", 0.0, 0.5, 0.4041], ["N", 0.1667, 0.8333, 0.4041], ["N", 0.0, 0.0, 0.4041], ["N", 0.1667, 0.3333, 0.4041], ["N", 0.3333, 0.6667, 0.4041], ["N", 0.3333, 0.1667, 0.4041], ["N", 0.5, 0.5, 0.4041], ["N", 0.6667, 0.8333, 0.4041], ["N", 0.5, 0.0, 0.4041], ["N", 0.6667, 0.3333, 0.4041], ["N", 0.8333, 0.6667, 0.4041], ["N", 0.8333, 0.1667, 0.4041], ["Ga", 0.0, 0.5, 0.3638], ["Ga", 0.1667, 0.8333, 0.3638], ["Ga", 0.0, 0.0, 0.3638], ["Ga", 0.1667, 0.3333, 0.3638], ["Ga", 0.3333, 0.6667, 0.3638], ["Ga", 0.3333, 0.1667, 0.3638], ["Ga", 0.5, 0.5, 0.3638], ["Ga", 0.6667, 0.8333, 0.3638], ["Ga", 0.5, 0.0, 0.3638], ["Ga", 0.6667, 0.3333, 0.3638], ["Ga", 0.8333, 0.6667, 0.3638], ["Ga", 0.8333, 0.1667, 0.3638], ["N", 0.1667, 0.6667, 0.3506], ["N", 0.3333, 1.0, 0.3506], ["N", 0.1667, 0.1667, 0.3506], ["N", 0.3333, 0.5, 0.3506], ["N", 0.5, 0.8333, 0.3506], ["N", 0.5, 0.3333, 0.3506], ["N", 0.6667, 0.6667, 0.3506], ["N", 0.8333, 1.0, 0.3506], ["N", 0.6667, 0.1667, 0.3506], ["N", 0.8333, 0.5, 0.3506], ["N", 0.0, 0.8333, 0.3506], ["N", 1.0, 0.3333, 0.3506], ["H", 0.3333, 1.0, 0.3296], ["H", 0.1667, 0.1667, 0.3296], ["H", 0.3333, 0.5, 0.3296], ["H", 0.5, 0.8333, 0.3296], ["H", 0.6667, 0.6667, 0.3296], ["H", 0.6667, 0.1667, 0.3296], ["H", 0.8333, 0.5, 0.3296], ["H", 0.0, 0.8333, 0.3296], ["H", 1.0, 0.3333, 0.3296], ["Ga", 0.0035, 0.5066, 0.0005], ["Ga", 0.1772, 0.839, 0.9951], ["Ga", 0.9996, 0.9998, 0.9983], ["Ga", 0.1696, 0.337, 0.001], ["Ga", 0.336, 0.6693, 0.0023], ["Ga", 0.3388, 0.1704, 0.9983], ["Ga", 0.5039, 0.5021, 0.0028], ["Ga", 0.6662, 0.8368, 0.0015], ["Ga", 0.5058, 0.0064, 0.0013], ["Ga", 0.6717, 0.3385, 0.0011], ["Ga", 0.8362, 0.6704, 0.9983], ["Ga", 0.8392, 0.1732, 0.9979], ["N", 0.1711, 0.6728, 0.0129], ["N", 0.3373, 0.005, 0.0125], ["N", 0.1678, 0.1674, 0.0114], ["N", 0.3357, 0.5018, 0.0143], ["N", 0.5014, 0.8357, 0.0146], ["N", 0.502, 0.3348, 0.0144], ["N", 0.6697, 0.6712, 0.0135], ["N", 0.8343, 0.004, 0.0126], ["N", 0.6749, 0.1734, 0.0133], ["N", 0.8376, 0.5074, 0.0133], ["N", 0.0074, 0.836, 0.0113], ["N", 0.0039, 0.3379, 0.0137], ["Ga", 0.1669, 0.6684, 0.053], ["Ga", 0.3329, 0.0001, 0.0526], ["Ga", 0.167, 0.1662, 0.0525], ["Ga", 0.3333, 0.5, 0.0541], ["Ga", 0.5004, 0.8338, 0.0541], ["Ga", 0.4998, 0.3323, 0.0538], ["Ga", 0.6679, 0.6675, 0.0536], ["Ga", 0.8341, 0.0015, 0.0529], ["Ga", 0.6686, 0.1678, 0.0532], ["Ga", 0.834, 0.5015, 0.0532], ["Ga", 0.0019, 0.8336, 0.0519], ["Ga", 0.9999, 0.3337, 0.0533], ["N", 0.0, 0.5, 0.0666], ["N", 0.1667, 0.8333, 0.0666], ["N", 0.0, 0.0, 0.0666], ["N", 0.1667, 0.3333, 0.0666], ["N", 0.3333, 0.6667, 0.0666], ["N", 0.3333, 0.1667, 0.0666], ["N", 0.5, 0.5, 0.0666], ["N", 0.6667, 0.8333, 0.0666], ["N", 0.5, 0.0, 0.0666], ["N", 0.6667, 0.3333, 0.0666], ["N", 0.8333, 0.6667, 0.0666], ["N", 0.8333, 0.1667, 0.0666], ["Ga", 0.0, 0.5, 0.1069], ["Ga", 0.1667, 0.8333, 0.1069], ["Ga", 0.0, 0.0, 0.1069], ["Ga", 0.1667, 0.3333, 0.1069], ["Ga", 0.3333, 0.6667, 0.1069], ["Ga", 0.3333, 0.1667, 0.1069], ["Ga", 0.5, 0.5, 0.1069], ["Ga", 0.6667, 0.8333, 0.1069], ["Ga", 0.5, 0.0, 0.1069], ["Ga", 0.6667, 0.3333, 0.1069], ["Ga", 0.8333, 0.6667, 0.1069], ["Ga", 0.8333, 0.1667, 0.1069], ["N", 0.1667, 0.6667, 0.1201], ["N", 0.3333, 1.0, 0.1201], ["N", 0.1667, 0.1667, 0.1201], ["N", 0.3333, 0.5, 0.1201], ["N", 0.5, 0.8333, 0.1201], ["N", 0.5, 0.3333, 0.1201], ["N", 0.6667, 0.6667, 0.1201], ["N", 0.8333, 1.0, 0.1201], ["N", 0.6667, 0.1667, 0.1201], ["N", 0.8333, 0.5, 0.1201], ["N", 0.0, 0.8333, 0.1201], ["N", 1.0, 0.3333, 0.1201], ["Ga", 0.1667, 0.6667, 0.1604], ["Ga", 0.3333, 1.0, 0.1604], ["Ga", 0.1667, 0.1667, 0.1604], ["Ga", 0.3333, 0.5, 0.1604], ["Ga", 0.5, 0.8333, 0.1604], ["Ga", 0.5, 0.3333, 0.1604], ["Ga", 0.6667, 0.6667, 0.1604], ["Ga", 0.8333, 1.0, 0.1604], ["Ga", 0.6667, 0.1667, 0.1604], ["Ga", 0.8333, 0.5, 0.1604], ["Ga", 0.0, 0.8333, 0.1604], ["Ga", 1.0, 0.3333, 0.1604], ["N", 0.0, 0.5, 0.1736], ["N", 0.1667, 0.8333, 0.1736], ["N", 0.0, 0.0, 0.1736], ["N", 0.1667, 0.3333, 0.1736], ["N", 0.3333, 0.6667, 0.1736], ["N", 0.3333, 0.1667, 0.1736], ["N", 0.5, 0.5, 0.1736], ["N", 0.6667, 0.8333, 0.1736], ["N", 0.5, 0.0, 0.1736], ["N", 0.6667, 0.3333, 0.1736], ["N", 0.8333, 0.6667, 0.1736], ["N", 0.8333, 0.1667, 0.1736], ["Ga", 0.0, 0.5, 0.2139], ["Ga", 0.1667, 0.8333, 0.2139], ["Ga", 0.0, 0.0, 0.2139], ["Ga", 0.1667, 0.3333, 0.2139], ["Ga", 0.3333, 0.6667, 0.2139], ["Ga", 0.3333, 0.1667, 0.2139], ["Ga", 0.5, 0.5, 0.2139], ["Ga", 0.6667, 0.8333, 0.2139], ["Ga", 0.5, 0.0, 0.2139], ["Ga", 0.6667, 0.3333, 0.2139], ["Ga", 0.8333, 0.6667, 0.2139], ["Ga", 0.8333, 0.1667, 0.2139], ["N", 0.1667, 0.6667, 0.2271], ["N", 0.3333, 1.0, 0.2271], ["N", 0.1667, 0.1667, 0.2271], ["N", 0.3333, 0.5, 0.2271], ["N", 0.5, 0.8333, 0.2271], ["N", 0.5, 0.3333, 0.2271], ["N", 0.6667, 0.6667, 0.2271], ["N", 0.8333, 1.0, 0.2271], ["N", 0.6667, 0.1667, 0.2271], ["N", 0.8333, 0.5, 0.2271], ["N", 0.0, 0.8333, 0.2271], ["N", 1.0, 0.3333, 0.2271], ["H", 0.3333, 1.0, 0.2481], ["H", 0.1667, 0.1667, 0.2481], ["H", 0.3333, 0.5, 0.2481], ["H", 0.5, 0.8333, 0.2481], ["H", 0.6667, 0.6667, 0.2481], ["H", 0.6667, 0.1667, 0.2481], ["H", 0.8333, 0.5, 0.2481], ["H", 0.0, 0.8333, 0.2481], ["H", 1.0, 0.3333, 0.2481], ["O", 0.7668, 0.8911, 0.7949], ["O", 0.5631, 0.1086, 0.7053], ["O", 0.0752, 0.5832, 0.8042], ["O", 0.0553, 0.0718, 0.7005], ["O", 0.5604, 0.5488, 0.869], ["O", 0.482, 0.3279, 0.836], ["Ge", 0.8406, 0.4245, 0.8617], ["O", 0.2174, 0.0649, 0.8532], ["O", 0.2221, 0.8494, 0.9594], ["Ge", 0.1856, 0.9967, 0.7839], ["Ge", 0.0381, 0.5401, 0.9], ["O", 0.06, 0.764, 0.8439], ["Ge", 0.0542, 0.9105, 0.8433], ["O", 0.2743, 0.2871, 0.6633], ["O", 0.9548, 0.787, 0.705], ["O", 0.5967, 0.448, 0.66], ["Ge", 0.9227, 0.0412, 0.8003], ["O", 0.763, 0.2493, 0.8519], ["O", 0.4339, 0.44, 0.615], ["O", 0.6589, 0.8296, 0.9607], ["Ge", 0.7809, 0.1026, 0.8532], ["O", 0.1846, 0.3824, 0.9623], ["O", 0.136, 0.9945, 0.6572], ["Ge", 0.6907, 0.8482, 0.7364], ["O", 0.3946, 0.7489, 0.7042], ["O", 0.8455, 0.4139, 0.7087], ["O", 0.888, 0.204, 0.9608], ["O", 0.8902, 0.1882, 0.7236], ["O", 0.4545, 0.0583, 0.8371], ["Ge", 0.9832, 0.9145, 0.6804], ["O", 0.5495, 0.9992, 0.9656], ["O", 0.8641, 0.7188, 0.7695], ["O", 0.3815, 0.6728, 0.9642], ["O", 0.1439, 0.2968, 0.6155], ["O", 0.9096, 0.9034, 0.8583], ["Ge", 0.1009, 0.6023, 0.7694], ["O", 0.6928, 0.8762, 0.6137], ["O", 0.4967, 0.891, 0.7994], ["O", 0.8093, 0.6829, 0.9612], ["O", 0.1139, 0.6018, 0.691], ["O", 0.4135, 0.0943, 0.658], ["Ge", 0.4422, 0.8288, 0.6329], ["O", 0.0114, 0.5061, 0.963], ["Ge", 0.3668, 0.8613, 0.7761], ["Ge", 0.9485, 0.4792, 0.6792], ["O", 0.6883, 0.3389, 0.6166], ["O", 0.9973, 0.0045, 0.6118], ["O", 0.8532, 0.4561, 0.8974], ["Ge", 0.9062, 0.9725, 0.8912], ["O", 0.2848, 0.6939, 0.7624], ["Ge", 0.2277, 0.2233, 0.6992], ["O", 0.6646, 0.7818, 0.703], ["Ge", 0.7343, 0.489, 0.6359], ["O", 0.4223, 0.841, 0.9194], ["Ge", 0.4625, 0.9033, 0.8346], ["Ge", 0.1427, 0.1444, 0.634], ["O", 0.7755, 0.5047, 0.8421], ["Ge", 0.8211, 0.8339, 0.9484], ["Ge", 0.8759, 0.3304, 0.736], ["Ge", 0.5046, 0.8447, 0.9492], ["O", 0.1759, 0.2808, 0.7279], ["O", 0.363, 0.196, 0.9607], ["Ge", 0.5176, 0.7351, 0.6838], ["O", 0.6217, 0.9469, 0.8502], ["Al", 0.1347, 0.6615, 0.8362], ["O", 0.6666, 0.3573, 0.9641], ["Ge", 0.4017, 0.077, 0.6936], ["O", 0.136, 0.7123, 0.9063], ["Ge", 0.3792, 0.1583, 0.8303], ["Ge", 0.718, 0.7168, 0.7853], ["Ge", 0.5878, 0.087, 0.7403], ["Ge", 0.5178, 0.3442, 0.9504], ["Ge", 0.0188, 0.3651, 0.9495], ["O", 0.967, 0.3436, 0.6653], ["O", 0.1162, 0.9731, 0.7511], ["O", 0.159, 0.8449, 0.6142], ["O", 0.307, 0.0097, 0.9057], ["O", 0.4267, 0.5692, 0.669], ["O", 0.4221, 0.0132, 0.7557], ["O", 0.8401, 0.8689, 0.6591], ["O", 0.9079, 0.134, 0.8272], ["O", 0.5493, 0.3843, 0.9158], ["O", 0.3659, 0.2, 0.7085], ["Al", 0.6158, 0.5005, 0.8395], ["O", 0.2249, 0.8682, 0.7932], ["O", 0.0207, 0.4316, 0.7562], ["O", 0.771, 0.629, 0.6144], ["O", 0.6342, 0.602, 0.8106], ["O", 0.0736, 0.0497, 0.9042], ["O", 0.2839, 0.1315, 0.6161], ["O", 0.5654, 0.8657, 0.6586], ["O", 0.9654, 0.9811, 0.9612], ["O", 0.018, 0.1542, 0.7737], ["O", 0.9916, 0.1386, 0.6516], ["O", 0.7154, 0.2448, 0.7542], ["Ge", 0.2586, 0.7627, 0.6895], ["O", 0.8753, 0.9413, 0.7382], ["Ge", 0.2424, 0.1072, 0.8928], ["O", 0.7964, 0.8379, 0.9129], ["Ge", 0.0014, 0.1318, 0.7369], ["O", 0.3134, 0.753, 0.8436], ["O", 0.6128, 0.6986, 0.7566], ["O", 0.0565, 0.6914, 0.7445], ["O", 0.0679, 0.4119, 0.9149], ["O", 0.8509, 0.092, 0.8847], ["Ge", 0.2826, 0.9748, 0.6351], ["Al", 0.2672, 0.8551, 0.9249], ["Al", 0.3522, 0.5119, 0.9489], ["O", 0.315, 0.2814, 0.8853], ["O", 0.8818, 0.5542, 0.6573], ["O", 0.4505, 0.9722, 0.6145], ["O", 0.0372, 0.5183, 0.8609], ["O", 0.388, 0.5263, 0.9146], ["O", 0.6177, 0.9486, 0.745], ["O", 0.4802, 0.4792, 0.9644], ["Ge", 0.8476, 0.9848, 0.6317], ["O", 0.3141, 0.154, 0.7967], ["O", 0.3811, 0.6793, 0.6139], ["Ge", 0.9909, 0.3045, 0.6316], ["O", 0.0179, 0.4563, 0.6144], ["Ge", 0.4438, 0.4442, 0.6501], ["Ge", 0.4594, 0.4458, 0.8953], ["Ge", 0.9805, 0.7966, 0.7417], ["O", 0.0417, 0.9675, 0.8083], ["O", 0.297, 0.8151, 0.6539], ["O", 0.2596, 0.9103, 0.7027], ["O", 0.8449, 0.1528, 0.6153]]}, "structure_after_r2scan": {"lattice_angstrom": [[9.567, 5.524, 0.0], [-9.567, 5.524, 0.0], [0.0, 0.0, 48.571]], "sites_fractional": [["Ga", 0.9994, 0.4917, 0.5785], ["Ga", 0.1617, 0.8301, 0.5772], ["Ga", 0.9974, 0.9951, 0.5739], ["Ga", 0.1639, 0.3296, 0.5768], ["Ga", 0.333, 0.6646, 0.5772], ["Ga", 0.3291, 0.1642, 0.5774], ["Ga", 0.4937, 0.4955, 0.5793], ["Ga", 0.6668, 0.8332, 0.577], ["Ga", 0.4935, 0.9958, 0.5768], ["Ga", 0.6677, 0.3323, 0.5793], ["Ga", 0.8248, 0.6583, 0.5786], ["Ga", 0.8297, 0.1605, 0.5766], ["N", 0.1644, 0.663, 0.5652], ["N", 0.3294, 0.9991, 0.564], ["N", 0.1659, 0.1649, 0.5636], ["N", 0.3291, 0.4963, 0.5645], ["N", 0.4995, 0.8331, 0.5641], ["N", 0.4986, 0.3303, 0.5657], ["N", 0.6589, 0.662, 0.565], ["N", 0.8318, 0.9977, 0.5628], ["N", 0.6627, 0.163, 0.5655], ["N", 0.8346, 0.4968, 0.565], ["N", 0.9922, 0.8246, 0.5642], ["N", 0.9968, 0.3258, 0.5636], ["Ga", 0.1662, 0.6658, 0.5247], ["Ga", 0.3329, 0.0002, 0.524], ["Ga", 0.1673, 0.1673, 0.5236], ["Ga", 0.3333, 0.4997, 0.5243], ["Ga", 0.5002, 0.8335, 0.5241], ["Ga", 0.5003, 0.3333, 0.5249], ["Ga", 0.6654, 0.6659, 0.5247], ["Ga", 0.8326, 0.9999, 0.5233], ["Ga", 0.6661, 0.1667, 0.5246], ["Ga", 0.8339, 0.4998, 0.5248], ["Ga", 0.9985, 0.8309, 0.524], ["Ga", 0.9998, 0.3327, 0.5239], ["N", 0.0, 0.5, 0.511], ["N", 0.1667, 0.8333, 0.511], ["N", 0.0, 0.0, 0.511], ["N", 0.1667, 0.3333, 0.511], ["N", 0.3333, 0.6667, 0.511], ["N", 0.3333, 0.1667, 0.511], ["N", 0.5, 0.5, 0.511], ["N", 0.6667, 0.8333, 0.511], ["N", 0.5, 0.0, 0.511], ["N", 0.6667, 0.3333, 0.511], ["N", 0.8333, 0.6667, 0.511], ["N", 0.8333, 0.1667, 0.511], ["Ga", 0.0, 0.5, 0.4707], ["Ga", 0.1667, 0.8333, 0.4707], ["Ga", 0.0, 0.0, 0.4707], ["Ga", 0.1667, 0.3333, 0.4707], ["Ga", 0.3333, 0.6667, 0.4707], ["Ga", 0.3333, 0.1667, 0.4707], ["Ga", 0.5, 0.5, 0.4707], ["Ga", 0.6667, 0.8333, 0.4707], ["Ga", 0.5, 0.0, 0.4707], ["Ga", 0.6667, 0.3333, 0.4707], ["Ga", 0.8333, 0.6667, 0.4707], ["Ga", 0.8333, 0.1667, 0.4707], ["N", 0.1667, 0.6667, 0.4575], ["N", 0.3333, 1.0, 0.4575], ["N", 0.1667, 0.1667, 0.4575], ["N", 0.3333, 0.5, 0.4575], ["N", 0.5, 0.8333, 0.4575], ["N", 0.5, 0.3333, 0.4575], ["N", 0.6667, 0.6667, 0.4575], ["N", 0.8333, 1.0, 0.4575], ["N", 0.6667, 0.1667, 0.4575], ["N", 0.8333, 0.5, 0.4575], ["N", 0.0, 0.8333, 0.4575], ["N", 1.0, 0.3333, 0.4575], ["Ga", 0.1667, 0.6667, 0.4172], ["Ga", 0.3333, 1.0, 0.4172], ["Ga", 0.1667, 0.1667, 0.4172], ["Ga", 0.3333, 0.5, 0.4172], ["Ga", 0.5, 0.8333, 0.4172], ["Ga", 0.5, 0.3333, 0.4172], ["Ga", 0.6667, 0.6667, 0.4172], ["Ga", 0.8333, 1.0, 0.4172], ["Ga", 0.6667, 0.1667, 0.4172], ["Ga", 0.8333, 0.5, 0.4172], ["Ga", 0.0, 0.8333, 0.4172], ["Ga", 1.0, 0.3333, 0.4172], ["N", 0.0, 0.5, 0.4041], ["N", 0.1667, 0.8333, 0.4041], ["N", 0.0, 0.0, 0.4041], ["N", 0.1667, 0.3333, 0.4041], ["N", 0.3333, 0.6667, 0.4041], ["N", 0.3333, 0.1667, 0.4041], ["N", 0.5, 0.5, 0.4041], ["N", 0.6667, 0.8333, 0.4041], ["N", 0.5, 0.0, 0.4041], ["N", 0.6667, 0.3333, 0.4041], ["N", 0.8333, 0.6667, 0.4041], ["N", 0.8333, 0.1667, 0.4041], ["Ga", 0.0, 0.5, 0.3638], ["Ga", 0.1667, 0.8333, 0.3638], ["Ga", 0.0, 0.0, 0.3638], ["Ga", 0.1667, 0.3333, 0.3638], ["Ga", 0.3333, 0.6667, 0.3638], ["Ga", 0.3333, 0.1667, 0.3638], ["Ga", 0.5, 0.5, 0.3638], ["Ga", 0.6667, 0.8333, 0.3638], ["Ga", 0.5, 0.0, 0.3638], ["Ga", 0.6667, 0.3333, 0.3638], ["Ga", 0.8333, 0.6667, 0.3638], ["Ga", 0.8333, 0.1667, 0.3638], ["N", 0.1667, 0.6667, 0.3506], ["N", 0.3333, 1.0, 0.3506], ["N", 0.1667, 0.1667, 0.3506], ["N", 0.3333, 0.5, 0.3506], ["N", 0.5, 0.8333, 0.3506], ["N", 0.5, 0.3333, 0.3506], ["N", 0.6667, 0.6667, 0.3506], ["N", 0.8333, 1.0, 0.3506], ["N", 0.6667, 0.1667, 0.3506], ["N", 0.8333, 0.5, 0.3506], ["N", 0.0, 0.8333, 0.3506], ["N", 1.0, 0.3333, 0.3506], ["H", 0.3333, 1.0, 0.3296], ["H", 0.1667, 0.1667, 0.3296], ["H", 0.3333, 0.5, 0.3296], ["H", 0.5, 0.8333, 0.3296], ["H", 0.6667, 0.6667, 0.3296], ["H", 0.6667, 0.1667, 0.3296], ["H", 0.8333, 0.5, 0.3296], ["H", 0.0, 0.8333, 0.3296], ["H", 1.0, 0.3333, 0.3296], ["Ga", 0.0028, 0.5065, 0.0008], ["Ga", 0.1768, 0.8389, 0.9955], ["Ga", 0.9988, 0.9993, 0.9984], ["Ga", 0.1692, 0.3371, 0.0012], ["Ga", 0.3357, 0.6694, 0.0026], ["Ga", 0.3379, 0.1699, 0.9986], ["Ga", 0.5036, 0.5018, 0.0029], ["Ga", 0.6659, 0.8368, 0.0017], ["Ga", 0.5056, 0.0065, 0.0014], ["Ga", 0.671, 0.3383, 0.001], ["Ga", 0.8357, 0.6703, 0.9986], ["Ga", 0.8389, 0.173, 0.9981], ["N", 0.1708, 0.6726, 0.013], ["N", 0.3372, 0.0049, 0.0126], ["N", 0.1672, 0.1673, 0.0114], ["N", 0.3356, 0.5019, 0.0143], ["N", 0.5014, 0.8358, 0.0146], ["N", 0.5017, 0.3349, 0.0144], ["N", 0.6693, 0.6712, 0.0136], ["N", 0.834, 0.004, 0.0127], ["N", 0.6747, 0.1734, 0.0132], ["N", 0.8368, 0.507, 0.0133], ["N", 0.007, 0.8359, 0.0114], ["N", 0.0037, 0.3379, 0.0137], ["Ga", 0.1668, 0.6683, 0.0531], ["Ga", 0.3329, 0.0001, 0.0527], ["Ga", 0.1668, 0.1661, 0.0526], ["Ga", 0.3333, 0.5, 0.0542], ["Ga", 0.5005, 0.8339, 0.0542], ["Ga", 0.4998, 0.3324, 0.0539], ["Ga", 0.6678, 0.6675, 0.0537], ["Ga", 0.834, 0.0015, 0.053], ["Ga", 0.6685, 0.1678, 0.0532], ["Ga", 0.8338, 0.5014, 0.0533], ["Ga", 0.0018, 0.8335, 0.052], ["Ga", 0.9999, 0.3336, 0.0534], ["N", 0.0, 0.5, 0.0666], ["N", 0.1667, 0.8333, 0.0666], ["N", 0.0, 0.0, 0.0666], ["N", 0.1667, 0.3333, 0.0666], ["N", 0.3333, 0.6667, 0.0666], ["N", 0.3333, 0.1667, 0.0666], ["N", 0.5, 0.5, 0.0666], ["N", 0.6667, 0.8333, 0.0666], ["N", 0.5, 0.0, 0.0666], ["N", 0.6667, 0.3333, 0.0666], ["N", 0.8333, 0.6667, 0.0666], ["N", 0.8333, 0.1667, 0.0666], ["Ga", 0.0, 0.5, 0.1069], ["Ga", 0.1667, 0.8333, 0.1069], ["Ga", 0.0, 0.0, 0.1069], ["Ga", 0.1667, 0.3333, 0.1069], ["Ga", 0.3333, 0.6667, 0.1069], ["Ga", 0.3333, 0.1667, 0.1069], ["Ga", 0.5, 0.5, 0.1069], ["Ga", 0.6667, 0.8333, 0.1069], ["Ga", 0.5, 0.0, 0.1069], ["Ga", 0.6667, 0.3333, 0.1069], ["Ga", 0.8333, 0.6667, 0.1069], ["Ga", 0.8333, 0.1667, 0.1069], ["N", 0.1667, 0.6667, 0.1201], ["N", 0.3333, 1.0, 0.1201], ["N", 0.1667, 0.1667, 0.1201], ["N", 0.3333, 0.5, 0.1201], ["N", 0.5, 0.8333, 0.1201], ["N", 0.5, 0.3333, 0.1201], ["N", 0.6667, 0.6667, 0.1201], ["N", 0.8333, 1.0, 0.1201], ["N", 0.6667, 0.1667, 0.1201], ["N", 0.8333, 0.5, 0.1201], ["N", 0.0, 0.8333, 0.1201], ["N", 1.0, 0.3333, 0.1201], ["Ga", 0.1667, 0.6667, 0.1604], ["Ga", 0.3333, 1.0, 0.1604], ["Ga", 0.1667, 0.1667, 0.1604], ["Ga", 0.3333, 0.5, 0.1604], ["Ga", 0.5, 0.8333, 0.1604], ["Ga", 0.5, 0.3333, 0.1604], ["Ga", 0.6667, 0.6667, 0.1604], ["Ga", 0.8333, 1.0, 0.1604], ["Ga", 0.6667, 0.1667, 0.1604], ["Ga", 0.8333, 0.5, 0.1604], ["Ga", 0.0, 0.8333, 0.1604], ["Ga", 1.0, 0.3333, 0.1604], ["N", 0.0, 0.5, 0.1736], ["N", 0.1667, 0.8333, 0.1736], ["N", 0.0, 0.0, 0.1736], ["N", 0.1667, 0.3333, 0.1736], ["N", 0.3333, 0.6667, 0.1736], ["N", 0.3333, 0.1667, 0.1736], ["N", 0.5, 0.5, 0.1736], ["N", 0.6667, 0.8333, 0.1736], ["N", 0.5, 0.0, 0.1736], ["N", 0.6667, 0.3333, 0.1736], ["N", 0.8333, 0.6667, 0.1736], ["N", 0.8333, 0.1667, 0.1736], ["Ga", 0.0, 0.5, 0.2139], ["Ga", 0.1667, 0.8333, 0.2139], ["Ga", 0.0, 0.0, 0.2139], ["Ga", 0.1667, 0.3333, 0.2139], ["Ga", 0.3333, 0.6667, 0.2139], ["Ga", 0.3333, 0.1667, 0.2139], ["Ga", 0.5, 0.5, 0.2139], ["Ga", 0.6667, 0.8333, 0.2139], ["Ga", 0.5, 0.0, 0.2139], ["Ga", 0.6667, 0.3333, 0.2139], ["Ga", 0.8333, 0.6667, 0.2139], ["Ga", 0.8333, 0.1667, 0.2139], ["N", 0.1667, 0.6667, 0.2271], ["N", 0.3333, 1.0, 0.2271], ["N", 0.1667, 0.1667, 0.2271], ["N", 0.3333, 0.5, 0.2271], ["N", 0.5, 0.8333, 0.2271], ["N", 0.5, 0.3333, 0.2271], ["N", 0.6667, 0.6667, 0.2271], ["N", 0.8333, 1.0, 0.2271], ["N", 0.6667, 0.1667, 0.2271], ["N", 0.8333, 0.5, 0.2271], ["N", 0.0, 0.8333, 0.2271], ["N", 1.0, 0.3333, 0.2271], ["H", 0.3333, 1.0, 0.2481], ["H", 0.1667, 0.1667, 0.2481], ["H", 0.3333, 0.5, 0.2481], ["H", 0.5, 0.8333, 0.2481], ["H", 0.6667, 0.6667, 0.2481], ["H", 0.6667, 0.1667, 0.2481], ["H", 0.8333, 0.5, 0.2481], ["H", 0.0, 0.8333, 0.2481], ["H", 1.0, 0.3333, 0.2481], ["O", 0.7615, 0.877, 0.7964], ["O", 0.5582, 0.1025, 0.7053], ["O", 0.0693, 0.5776, 0.8042], ["O", 0.0521, 0.0643, 0.7009], ["O", 0.5552, 0.5431, 0.8687], ["O", 0.4808, 0.3164, 0.8384], ["Ge", 0.8395, 0.4215, 0.8618], ["O", 0.2147, 0.0615, 0.8535], ["O", 0.2215, 0.8479, 0.9598], ["Ge", 0.1827, 0.9912, 0.784], ["Ge", 0.0356, 0.5407, 0.9003], ["O", 0.0617, 0.7612, 0.8444], ["Ge", 0.0529, 0.9062, 0.8437], ["O", 0.2688, 0.2797, 0.6632], ["O", 0.9512, 0.7806, 0.7048], ["O", 0.5907, 0.4481, 0.6601], ["Ge", 0.9161, 0.03, 0.8003], ["O", 0.7638, 0.246, 0.8524], ["O", 0.4293, 0.4373, 0.6148], ["O", 0.6577, 0.83, 0.9609], ["Ge", 0.7793, 0.0981, 0.8531], ["O", 0.1836, 0.3827, 0.9624], ["O", 0.1315, 0.9896, 0.6573], ["Ge", 0.6821, 0.836, 0.7359], ["O", 0.3834, 0.7392, 0.7046], ["O", 0.8381, 0.4044, 0.7089], ["O", 0.8866, 0.2036, 0.9609], ["O", 0.8847, 0.1794, 0.7235], ["O", 0.4476, 0.0475, 0.8379], ["Ge", 0.9789, 0.9085, 0.6803], ["O", 0.5459, 0.9973, 0.9656], ["O", 0.8586, 0.711, 0.7689], ["O", 0.381, 0.6718, 0.9645], ["O", 0.14, 0.2946, 0.6158], ["O", 0.9058, 0.895, 0.8583], ["Ge", 0.0964, 0.5962, 0.7694], ["O", 0.6892, 0.8725, 0.6142], ["O", 0.4947, 0.8873, 0.7993], ["O", 0.8072, 0.6806, 0.9614], ["O", 0.1027, 0.6003, 0.6921], ["O", 0.4087, 0.0909, 0.6581], ["Ge", 0.4327, 0.823, 0.6332], ["O", 0.0091, 0.5046, 0.9632], ["Ge", 0.3635, 0.855, 0.7762], ["Ge", 0.9411, 0.4742, 0.6795], ["O", 0.6807, 0.336, 0.6168], ["O", 0.9934, 0.0021, 0.6121], ["O", 0.8509, 0.4572, 0.8974], ["Ge", 0.9026, 0.9649, 0.8911], ["O", 0.2807, 0.6864, 0.763], ["Ge", 0.2232, 0.2186, 0.6994], ["O", 0.6495, 0.7624, 0.703], ["Ge", 0.7279, 0.4863, 0.636], ["O", 0.4187, 0.8375, 0.9195], ["Ge", 0.4601, 0.8958, 0.8346], ["Ge", 0.1386, 0.142, 0.6341], ["O", 0.773, 0.4999, 0.8421], ["Ge", 0.8181, 0.8311, 0.9486], ["Ge", 0.8712, 0.3217, 0.736], ["Ge", 0.5025, 0.8434, 0.9493], ["O", 0.1696, 0.273, 0.7282], ["O", 0.361, 0.194, 0.961], ["Ge", 0.5043, 0.7232, 0.6839], ["O", 0.6198, 0.9422, 0.8504], ["Al", 0.1325, 0.6559, 0.8361], ["O", 0.6642, 0.3558, 0.964], ["Ge", 0.3973, 0.0732, 0.6936], ["O", 0.132, 0.7133, 0.9065], ["Ge", 0.3757, 0.1498, 0.8307], ["Ge", 0.7117, 0.705, 0.7851], ["Ge", 0.5837, 0.0784, 0.74], ["Ge", 0.515, 0.3418, 0.9503], ["Ge", 0.0176, 0.3645, 0.9496], ["O", 0.9667, 0.343, 0.6657], ["O", 0.1096, 0.9678, 0.7515], ["O", 0.155, 0.8412, 0.6143], ["O", 0.3098, 0.0116, 0.9062], ["O", 0.4107, 0.5564, 0.6696], ["O", 0.4196, 0.0073, 0.7559], ["O", 0.8348, 0.8682, 0.6598], ["O", 0.9033, 0.1263, 0.8268], ["O", 0.5415, 0.3775, 0.9155], ["O", 0.3622, 0.1965, 0.7087], ["Al", 0.6115, 0.4919, 0.8397], ["O", 0.2227, 0.8636, 0.7934], ["O", 0.0147, 0.4253, 0.7562], ["O", 0.7701, 0.6283, 0.6147], ["O", 0.627, 0.5851, 0.8096], ["O", 0.0691, 0.0347, 0.9044], ["O", 0.279, 0.1281, 0.6162], ["O", 0.5548, 0.8549, 0.659], ["O", 0.962, 0.9788, 0.9613], ["O", 0.0076, 0.1416, 0.7733], ["O", 0.9879, 0.1363, 0.6519], ["O", 0.7119, 0.2341, 0.7545], ["Ge", 0.2502, 0.7584, 0.6899], ["O", 0.8667, 0.93, 0.7374], ["Ge", 0.241, 0.1057, 0.8934], ["O", 0.7913, 0.8329, 0.9131], ["Ge", 0.9947, 0.1211, 0.7365], ["O", 0.3117, 0.7436, 0.8431], ["O", 0.6054, 0.6903, 0.7571], ["O", 0.056, 0.6899, 0.7449], ["O", 0.0655, 0.4124, 0.915], ["O", 0.8517, 0.0877, 0.8844], ["Ge", 0.2768, 0.9723, 0.6352], ["Al", 0.2658, 0.8549, 0.9253], ["Al", 0.3514, 0.5117, 0.949], ["O", 0.3024, 0.2787, 0.8866], ["O", 0.8716, 0.5485, 0.6582], ["O", 0.4465, 0.9687, 0.6151], ["O", 0.0355, 0.5156, 0.8612], ["O", 0.3877, 0.527, 0.9147], ["O", 0.609, 0.9367, 0.7443], ["O", 0.4783, 0.4773, 0.9644], ["Ge", 0.8438, 0.9828, 0.6319], ["O", 0.3114, 0.1485, 0.7971], ["O", 0.3702, 0.6734, 0.6143], ["Ge", 0.9874, 0.3021, 0.6319], ["O", 0.0094, 0.452, 0.6148], ["Ge", 0.4363, 0.439, 0.6498], ["Ge", 0.4535, 0.4423, 0.8952], ["Ge", 0.9762, 0.7914, 0.7414], ["O", 0.039, 0.9615, 0.8085], ["O", 0.2893, 0.8109, 0.6545], ["O", 0.2555, 0.9077, 0.7034], ["O", 0.8411, 0.1499, 0.6157]]}, "definitions": "The barrier for holes is the channel's valence edge less the insulator's, and that for electrons is the insulator's conduction edge less the channel's. By our own rule, the glass's valence edge passes over one filled level for every 20 anions, which in oxides usually puts it 0.2 to 0.7 eV under the highest, and with nitrogen can put it further. Its conduction edge passes over up to as many empty levels that are spread over fewer than ten atoms.", "run_times": ["r²SCAN and HSE06 on the channel's crystal (4 atoms): 11 s on 16 vCPUs (Intel Xeon).", "melt, quench and vibrations of the glass with PET-MAD, 6 runs (115 atoms): 907 to 3,920 s each on 4 vCPUs (AMD EPYC, Intel Xeon).", "r²SCAN relaxation of the glass in the DFT code, 6 runs (115 atoms): 128 to 476 s each on 16 vCPUs (AMD EPYC, Intel Xeon).", "levels of the glass in the DFT code, once with HSE06 and twice with dielectric-dependent PBE0, 6 runs (115 atoms): 392 to 1,211 s each on 16 vCPUs (AMD EPYC).", "melt and quench of the insulator on the channel with PET-MAD, 10 runs (295 atoms): 743 to 2,589 s each on 16 vCPUs (AMD EPYC, Intel Xeon).", "r²SCAN relaxation of the stack in the DFT code, 10 runs (385 atoms): 401 to 747 s each on 16 vCPUs (AMD EPYC)."]}